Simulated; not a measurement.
{"formula": "Pt2Ag2Au3", "space_group": "C2/m", "property": "orbital make-up of the electronic states", "method": {"name": "r²SCAN, with Löwdin's projections of the states", "program": "our DFT code", "known_error": "In our tests on 61 crystals, our DFT code and VASP agreed within 0.05 eV on a centre and 1 point on a share nine times in ten, but another choice of orbitals often changes a share by 10 to 60% of itself, and typically moves a centre by 0.1 eV, or by 0.3 for an early metal's d and 0.7 for a metal's p."}, "notes": ["Our DFT code projects the states on free atoms' orbitals, made orthogonal by Löwdin's method, and our own script averages over energy, so counts and shares are approximate.", "A shell's centre is the mean energy of the middle 80% of its filled states, over all its element's atoms, and its marks are the means around their 10% and 90% points. Its count includes its share of the bonds, so a formally empty shell has one too.", "Energies are from the Fermi level, and states are counted down to −12 eV. A shell may have gaps between its marks, so its centre is a mean and needn't be a level. Weight in a distant band can pull a mark far out, and the centre too.", "Densities of states are of both spins, and are converged to about 5%, except beside narrow peaks and in dips. Those at the Fermi level are averaged over about 0.1 eV, so beside a steep edge they take in its tail.", "The rest of the states lies in shells that aren't named, such as most elements' outer s, or in no orbital, as between the atoms. Most metals' empty p shells aren't projected on, so their neighbours' counts and shares take in part of that weight.", "These states are calculated without spin–orbit coupling, which would split Au 5d and Pt 5d."], "structure": {"cell": {"a": 9.634, "b": 2.84, "c": 8.607, "beta": 95.96}, "sites": [["Pt", "4i", 0.287, 0, 0.1349], ["Ag", "4i", 0.423, 0, 0.7132], ["Au", "2a", 0, 0, 0], ["Au", "4i", 0.1421, 0, 0.5822]], "relaxed_in": "r²SCAN", "starting_structure": "a calculated one from the Alexandria database"}, "values": {"filled_shells": {"Pt 5d": {"electrons_per_atom": 9.1, "centre_eV": -2.69, "lower_mark_eV": -5.6, "upper_mark_eV": -0.7}, "Ag 4d": {"electrons_per_atom": 9.9, "centre_eV": -4.51, "lower_mark_eV": -6.2, "upper_mark_eV": -2.6}, "Au 5d": {"electrons_per_atom": 9.8, "centre_eV": -4.28, "lower_mark_eV": -6.2, "upper_mark_eV": -2.1}}, "states_at_the_fermi_level_per_eV_per_atom": 0.37, "mean_states_per_eV_per_atom_in_ranges_from_the_fermi_level": {"−1.5 to 0 eV": 0.81, "−0.3 to 0 eV": 0.46, "0 to 0.3 eV": 0.34, "0 to 1.5 eV": 0.3}, "shares_at_the_fermi_level_percent": {"Pt 5d": 50, "Au 5d": 11, "Ag 4d": 4, "the rest": 35}, "states_at_the_fermi_level_per_eV_per_atom_of_its_element": {"Pt 5d": 0.65, "Ag 4d": 0.046, "Au 5d": 0.094}}, "ground_state": {"method": "r²SCAN", "program": "our DFT code", "energy_above_hull_meV_per_atom": 13, "magnetic_order": "none"}, "notes_on_the_results": {"notes": ["Within 1.5 eV of the Fermi level the density of states, per eV and atom and averaged over about 0.1 eV, is highest (1.30) at −1.25 eV. Within 1.5 eV of the Fermi level it is lowest (0.25) at +1.15 eV."]}, "run_times": {"this_property": ["Our DFT code, r²SCAN single point with density of states (7 atoms, 676 k-points, 4,608-point k-mesh for the density of states): 45 s on 16 vCPUs (AMD EPYC)."]}}